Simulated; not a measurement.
{"formula": "Ac2SiI2", "space_group": "R-3m", "property": "relaxed structure and formation energy", "method": {"name": "r²SCAN+rVV10", "program": "our DFT code", "known_error": "On layered crystals in our tests, it missed measured formation enthalpies by 0.08 eV per atom and volumes by 1.9% on average."}, "notes": ["A learned potential took the relaxation's first steps, and DFT finished it. No distortion of lower symmetry was looked for, except any that an order of spins or orbitals brings, so the crystal may be unstable against one.", "The values with spin–orbit coupling rest on a further run, with no atom moved. All the others leave it out. In our tests on six compounds, our DFT code and VASP differed by 0.01 eV per atom on average in the coupling's effect on the formation energy.", "The hull is built from a list of measured and predicted phases of these elements, in the same method. Most of those were relaxed by a learned potential and then loosely by DFT, which in a few left the potential's cell as it was.", "The formation energy is relative to fcc Ac, diamond Si and solid I₂.", "Actinium has no stable isotope, so this crystal is radioactive."], "caution": "Some of these results are doubtful; see the notes after them.", "values": {"formation_energy_eV_per_atom": -1.356, "energy_above_hull_meV_per_atom": 0, "cohesive_energy_eV_per_atom": 4.44, "band_gap_eV": 0.6, "gap_is_direct": true, "least_direct_gap_eV": 0.6, "density_g_per_cm3": 5.94, "volume_Å3_per_atom": 41.13, "magnetic_order": "none", "formation_energy_with_spin_orbit_eV_per_atom": -1.344, "band_gap_with_spin_orbit_eV": 0.51, "least_direct_gap_with_spin_orbit_eV": 0.51, "dimensions_of_bonding": 2, "is_polar": false, "nearest_neighbours_Å": {"Ac–Si": 3.19, "Ac–I": 3.42}, "neighbours": {"Ac": "3 Si at 3.19 Å and 3 I at 3.42 Å", "Si": "6 Ac at 3.19 Å [octahedron, angles 87 to 93°]", "I": "3 Ac at 3.42 Å"}, "lowest_mixture_of_other_formulas": [{"formula": "Ac6Si3I5", "space_group": "C2/m", "share_of_atoms": 0.772, "formation_energy_eV_per_atom": -1.298, "structure_is_by_analogy": true}, {"formula": "AcI3", "space_group": "P6_3/m", "share_of_atoms": 0.138, "formation_energy_eV_per_atom": -1.845, "structure_is_by_analogy": true}, {"formula": "Ac5Si5I3", "space_group": "C2/m", "share_of_atoms": 0.09, "formation_energy_eV_per_atom": -1.077, "structure_is_by_analogy": true}], "energy_above_that_mixture_meV_per_atom": -2}, "structure": {"cell": {"a": 4.644, "c": 33.037}, "sites": [["Ac", "6c", 0, 0, 0.3856], ["Si", "3a", 0, 0, 0], ["I", "6c", 0, 0, 0.2168]], "relaxed_in": "r²SCAN+rVV10", "before_relaxation": {"source": "a calculated one from the Alexandria database", "space_group": "C2/m", "cell": {"a": 8.068, "b": 4.657, "c": 12.76, "beta": 103.41}, "sites": [["Ac", "4i", 0.2823, 0, 0.8607], ["Si", "2a", 0, 0, 0], ["I", "4i", 0.4475, 0, 0.3108]]}}, "notes_on_the_results": {"notes": ["With a gap as narrow as this crystal's, r²SCAN+rVV10 can put the wrong valley lowest, as it does in Ge.", "The crystal's relaxation moved far from the starting structure.", "The crystal's relaxation began in space group C2/m with 5 atoms in the primitive cell, and ended within 0.03 Å of the higher symmetry of space group R-3m.", "Through its 3 I, Ac shares corners with 6 Ac (Ac–I–Ac 86°). That count leaves out Si.", "The strongest bonds, judged by their lengths, form layers, and the shortest contact between those is I–I at 4.26 Å.", "No other structure of this formula was found to lie lower.", "No moments survive from a start with parallel spins.", "The band gap is direct, at the zone-boundary point k = (0.5, 0, 0.5). The conduction bands are as low at the zone-boundary point k = (0, 0.5, 1), to within 0.01 eV. Here k is in the reciprocal axes of the conventional cell.", "At its size, the gap in r²SCAN+rVV10 is typically 20 to 40% too narrow, by our tests, and can be under half the real one."]}, "run_times": {"relaxation_and_ground_state": ["The learned potential PET-MAD, first guess at the structure, which DFT may not use (5 atoms): 12 s on 4 vCPUs (AMD EPYC).", "Our DFT code, r²SCAN+rVV10 single point, 3 runs (5 atoms): from 24 s (54 k-points) to 71 s (50 k-points, spin-polarised) on 4 vCPUs, summing to 2.2 min.", "Our DFT code, r²SCAN+rVV10 relaxation (5 atoms, 72 k-points, 22 steps): 5.7 min on 4 vCPUs (Intel Xeon).", "Our DFT code, r²SCAN+rVV10 relaxation, 2 runs (5 atoms): 76 s (98 k-points, 11 steps) and 78 s (192 k-points, 7 steps) on 16 vCPUs (AMD EPYC).", "Our DFT code, r²SCAN+rVV10 single point with band energies (5 atoms, 120 k-points, bands at 165 k-points): 18 s on 16 vCPUs (AMD EPYC).", "Our DFT code, r²SCAN+rVV10 single point with band energies (5 atoms, 120 k-points, bands at 24 k-points): 25 s on 4 vCPUs (AMD EPYC).", "Our DFT code, r²SCAN+rVV10+SOC single point with band energies (5 atoms, 54 k-points, bands at 10 k-points): 35 s on 16 vCPUs (AMD EPYC).", "Together these used 89 vCPU-minutes."]}}